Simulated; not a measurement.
{"formula": "ZnIn2S4", "space_group": "Fd-3m", "property": "point defect", "of": {"defect": "In vacancy"}, "method": {"name": "r²SCAN supercell at one k-point, searched from several starting structures in PBEsol, corrected for its size, and set against HSE06's band edges", "program": "VASP 6.6.1, with our DFT code for the band edges and the permittivity, and pydefect 0.10.1 for the correction"}, "notes": ["At a charge of −1 or above, the vacancy's holes can bond the anions around it in many ways. So further starting structures brought those anions together, or moved one towards the empty site. The most promising new structures, if any, were also relaxed in r²SCAN, and count where it finds them clearly lower. A still lower one isn't ruled out.", "The remaining notes are on the crystal's structure and ground state.", "The gap in r²SCAN is typically 20 to 30% too narrow, by our tests."], "caution": "Some of these results are doubtful; see the notes after them.", "structure": {"origin_choice": 2, "cell": {"a": 10.641}, "sites": [["Zn", "8a", 0.125, 0.125, 0.125], ["In", "16d", 0.5, 0.5, 0.5], ["S", "32e", 0.254, 0.254, 0.254]], "relaxed_in": "r²SCAN", "starting_structure": "a calculated one from the Materials Project"}, "values": {"host_band_gap_eV": 2.36, "stable_charges": [3, 2, 1, -1, -3], "further_charges_may_be_stable": true, "transition_levels": [{"charges": "+3/+2", "above_valence_band_eV": 0.49, "below_conduction_band_eV": 1.87}, {"charges": "+2/+1", "above_valence_band_eV": 0.67, "below_conduction_band_eV": 1.69}, {"charges": "+1/-1", "above_valence_band_eV": 1.27, "below_conduction_band_eV": 1.08}, {"charges": "-1/-3", "above_valence_band_eV": 1.54, "below_conduction_band_eV": 0.82}], "formation_energy_with_fermi_level_at_valence_band_top_eV": {"+3": 0.29, "+2": 0.78, "+1": 1.45, "-1": 4.0, "-3": 7.08}, "formation_energy_with_fermi_level_in_mid_gap_eV": 2.63, "growth_for_these_energies": {"favours_the_defect": "most", "chemical_potentials_from_elements_at_0_K_eV": {"In": -1.92}, "in_equilibrium_with": ["elemental S", "solid In₂S₃ from the Materials Project"]}, "opposite_growth": {"chemical_potentials_from_elements_at_0_K_eV": {"In": -0.38}, "in_equilibrium_with": ["solid In₂S₃ from the Materials Project", "solid InS from the Materials Project"], "adds_to_formation_energy_eV": 1.54}, "unpaired_electrons": {"+3": 0, "+2": 1, "+1": 0, "-1": 0, "-3": 0}, "capture_of_a_carrier": {"charge_before": 2, "captures": "electron", "zero_phonon_line_eV": 1.69, "relaxation_energy_eV": 0.66, "mean_phonon_energy_meV": 28, "huang_rhys_factor": 23.7, "classical_barrier_to_nonradiative_capture_eV": 0.41, "emission_peak_if_radiative_eV": 1.04, "emission_width_at_300_K_eV": 0.45}}, "ground_state": {"method": "r²SCAN", "program": "our DFT code", "energy_above_hull_meV_per_atom": 0, "magnetic_order": "none"}, "notes_on_the_results": {"notes": ["Charges from +3 to −3 were calculated, in a supercell of 56 atoms whose images lie 10.6 Å apart. There, at one mean-value k-point, away from Γ, VASP relaxed 44 defect structures with PBEsol, and then, with r²SCAN, the best at each charge that the defect held. A relaxation stops, often at its first step in the second functional, once it is predicted to gain under 4 meV more in the first or 8 meV in the second, and that gain is counted. One that runs out of steps may have up to 50 meV left. The size correction (after Kumagai and Oba) uses a static permittivity of 13.0.", "Aligned by the mean electrostatic potential, HSE06's valence-band top lies 0.37 eV below r²SCAN's, and its conduction-band bottom 0.12 eV above r²SCAN's, whose gap is 1.87 eV with the supercell's settings. Unless it is said below, a deep level stays put while those edges move, so its depth changes by that edge's shift.", "The level (+1/−1) takes more than one electron at once (negative U), and there the charge 0 lies 0.45 eV higher with its electron self-trapped (and its self-interaction taken out). The level (−1/−3) takes more than one electron at once (negative U), and there the charge −2 lies 0.55 eV higher.", "At a charge of −3, its 6 nearest S (at first 2.62 Å away) move by under 0.05 Å on average. At a charge of −1, its 6 nearest S (at first 2.62 Å away) move by up to 0.4 Å inwards, and two S have formed a bond of 2.09 Å. At a charge of +1, one S atom nearby moves 2.2 Å, into the empty site, and then has 2 S at 2.05 to 2.15 Å. At a charge of +2, with one unpaired electron and 80% of the atoms' spin on two S, one S atom nearby moves 2.6 Å, into the empty site, and then has 2 S at 2.09 to 2.13 Å. At a charge of +3, one S atom nearby moves 3.0 Å, into the empty site, and then has 3 S at 2.08 to 2.19 Å.", "At a charge of +2 the defect can capture an electron from the conduction-band bottom, which frees 1.69 eV. The atoms then move, by 4.0 amu^½ Å in mass-weighted distance, and give 0.66 eV to phonons, so the emission peaks at 1.04 eV. Of that relaxation, 0.13 eV is the correction for the cell's size, mostly for the ions' polarisation beyond it. The motion and its forces are only those within the cell. By the forces that set off that motion, the phonons' mean energy is 28 meV, and so the Huang–Rhys factor is 24. That makes the band 0.32 eV wide at half its height in the cold, and 0.45 eV at 300 K. The two states' parabolas cross 0.41 eV up, which is the classical barrier to capture without light. Any error in HSE06's gap passes into these energies. Stiff modes rule the phonons' mean energy, so the Huang–Rhys factor is a lower bound. In our tests in GaN, this method's emission peaks were 0.15 to 0.9 eV too low.", "With the Fermi level at the valence-band top, Zn on In's site and a distant vacancy of Zn together cost 2.6 eV less, so there this vacancy may turn into such a pair.", "These numbers aren't settled, and are only for information. With the Fermi level at the valence-band top, the formation energy came out at 6.09 eV at a charge of −2.", "With the Fermi level at the valence-band top, the formation energy is 3.17 eV at a charge of 0. By these runs that charge is never stable.", "The size correction reaches 2.0 eV, so the energy at a charge of −3 is less sure. The charge +2 is stable by only 0.09 eV, which is within this method's error, so it may not be stable at all. At a charge of +3 it has in effect become S on In's site beside a vacancy of S. No barrier to that change was calculated, so a plain vacancy may persist, with other levels. Only the nearest neighbours are listed, so longer bonds may be left out."], "on_the_method": {"known_error": "This sort of defect wasn't checked systematically, but donors' levels deeper than 0.1 eV were 0.4 eV from measured ones on average, and anion vacancies' 0.6 eV; formation energies were 0.5 eV off for Schottky and Frenkel pairs, nearly all in halides, and a like calculation of neutral oxygen vacancies was 0.8 eV off."}}, "run_times": {"this_property": ["Our DFT code, r²SCAN single point (14 atoms, 3×3×3 k-mesh): 7 s on 4 vCPUs (Intel Xeon).", "Our DFT code, HSE06 single point with band energies (14 atoms, 3×3×3 k-mesh, bands at 1 k-point): 37 s on 16 vCPUs (Intel Xeon).", "Our DFT code, r²SCAN single point with band energies (14 atoms, 4×4×4 k-mesh, bands at 4 k-points): 8 s on 4 vCPUs (Intel Xeon).", "Our DFT code, r²SCAN DFPT Γ-point phonons, permittivity and Born charges with their ground state (14 atoms, 4×4×4 k-mesh, further k-points of its own for the field's response): 37 s on 16 vCPUs (AMD EPYC).", "pydefect, finite-size charge corrections, 54 runs: 2 to 4 s each on 4 vCPUs (AMD EPYC), summing to 2.2 min.", "Its runs, timed or not, include those on the perfect crystal, and any on an element, but not those behind its hull of competing phases."]}}